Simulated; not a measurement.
{"formula": "Ni2Mo3O8", "space_group": "P6_3mc", "property": "band gap and magnetic moments under pressure", "method": {"name": "r²SCAN+U (U = 2.4 eV on Ni and 2.7 eV on Mo), from cells of slightly less and more volume with the shape and atoms relaxed, at 0 K", "program": "dft", "known_error": "In our tests of r²SCAN on nine mostly stiff crystals without moments, the gap's dE/d ln V was on average 1.0 eV from the measured one and its dE/dP 7 meV per GPa, though a soft crystal's error per GPa can be many times that, and those tests say nothing of a magnet's slopes."}, "notes": ["The remaining notes are on the crystal's structure and ground state.", "In our tests on oxides of divalent Mn or Ni, the gap in r²SCAN with a U was mostly too narrow, by up to 1.8 eV.", "r²SCAN+U can choose the wrong magnetic order, or give one to a crystal that really has none.", "A U works against bonds between atoms of Mo or W, and favours moments in their place: in our tests with r²SCAN, it removed the pairs of MoO₂'s measured structure, and took the real La₂Mo₂O₇ from 9 to 67 meV per atom above the hull. This crystal has such bonds, so its energy above the hull is probably too high."], "caution": "Some of these results are doubtful; see the notes after them.", "structure": {"cell": {"a": 5.745, "c": 9.937}, "sites": [["Ni", "2b", "1/3", "2/3", 0], ["Ni", "2b", "1/3", "2/3", 0.4379], ["Mo", "6c", 0.1456, 0.8544, 0.7007], ["O", "2a", 0, 0, 0.0584], ["O", "2b", "1/3", "2/3", 0.8027], ["O", "6c", 0.1691, 0.8309, 0.3165], ["O", "6c", 0.4886, 0.5114, 0.5843]], "relaxed_in": "r²SCAN+U (U = 2.4 eV on Ni and 2.7 eV on Mo)", "starting_structure": "a calculated one from the Materials Cloud three-dimensional crystals database, as copied in the data set Massive Atomic Diversity"}, "values": {"gap_slope_with_pressure_meV_per_GPa": null, "gap_slope_with_log_volume_eV": null, "least_direct_gap_slope_with_log_volume_eV": null, "log_moment_slope_with_log_volume": null, "hydrostatic_bulk_modulus_GPa": 189}, "ground_state": {"method": "r²SCAN+U", "program": "dft", "energy_above_hull_meV_per_atom": 127, "band_gap_eV": 2.23, "magnetic_order": "antiferromagnetic"}, "notes_on_the_results": {"notes": ["With 2% less and more volume (steps of 0.02 in ln V), and the shape and atoms relaxed, in the same magnetic order, the pressure changes by +3.96 and −3.59 GPa, which is a bulk modulus of 189 GPa. Each 1% of volume changes a by 0.26% and c by 0.48%.", "The r²SCAN+U gap changes by −18 meV when squeezed and by +9 meV when stretched. Those make no single slope. The squeezed side alone gives a dE/d ln V of 0.92 eV and the stretched side 0.46, and neither counts as a result.", "The least direct gap changes by −20 meV when squeezed and by +12 meV when stretched. Those make no single slope. The squeezed side alone gives a dE/d ln V of 1.01 eV and the stretched side 0.59, and neither counts as a result.", "The integral of the spin density's size, which is 0.32 μB per atom, changes by −1.17% when squeezed and by +2.56% when stretched. Those make no single slope, as where the spin state changes. The squeezed side alone gives a d ln m/d ln V of 0.58 and the stretched side 1.28, and neither counts as a result."]}, "run_times": {"this_property": ["r²SCAN+U relaxation in a fixed cell, 6 runs (52 atoms, 72 k-points, spin-polarised): from 14 min (3 steps) to 32 min (8 steps) on 16 vCPUs, summing to 2.0 h.", "r²SCAN+U single point with band energies, 3 runs (52 atoms, 72 k-points, bands at 70 k-points, spin-polarised): 13 to 17 min each on 16 vCPUs (AMD EPYC), summing to 44 min.", "Together these used 44 vCPU-hours."]}}